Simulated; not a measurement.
{"material": "amorphous SiO₂/largely crystalline HfO₂ with an oxide layer of 50% P and 50% V, at 10.9×10¹⁴ cations/cm²", "family": "thinner and thicker dipole layers between amorphous silica and largely crystalline hafnia", "design": {"dopant": "P", "codopant": "V", "share": 50, "cations": 12}, "added_cations_1e14_per_cm2": {"P": 5.44, "V": 5.44}, "method": "Learned potentials made this structure. NEP89 quenched the two films, and PET-MAD relaxed them, and then, with every mass set to 25 u, melted the middle of the stack at 5000 K, held it at 3200 K for 4.5 ps, cooled it to 1400 K in 9 ps and then to 100 K, and relaxed it. r²SCAN at 500 eV (PAW, Γ point, dipole correction) then relaxed it for up to 12 steps, towards 0.12 eV/Å. Atoms tagged 0 stayed where the potentials put them, and those tagged 2 moved as one body. The undoped stacks' and crystalline oxides' values were calculated beforehand in the DFT code, with the same PAW files. A threshold shift is the vacuum step of a blank, which is the same stack with a layer of HfO₂, less this stack's. In trials with P alone, at eight cations a cell, no chain of bonds joined the silica to the hafnia in 3 of 16 cells. The shift of such a cell is that of two separate faces with the oxide between them, and not of a bonded gate stack. The blank's layer has as many cations as this one. What HSE06 adds to the blank is taken from a blank with eight. No cell was tested for whether bonds still join the silica to the hafnia.", "check_against_measurements": "At this dose the method failed its check. With La, Al and Y, mean shifts from the blank were 0.37 V off, where predicting no shift gives 0.29, though the three came out in the measured order. From the stack with no layer, which wasn't the check's zero, they were 0.20 V off. The measured values were interpolated or scaled from other doses, and the other elements and quantities are unchecked at this one. No measured shift was compared for P. No measured shift was compared for V.", "limits": "There is no silicon channel, gate metal or fixed charge, and the layer was put at the interface by hand. The potentials have no explicit long-range electrostatics. PET-MAD's energies favour large dipoles more than r²SCAN's do, so it probably exaggerates differences between layers. The slab's free faces can set its gap. The melt's height is fixed by an assumed volume for each oxide, which the added thickness mostly repeats.", "note": "This is one small glass. Its step scatters from glass to glass by 0.6 to 1.2 V, depending on the layer, so only the mean of many is a prediction. A state's shares are as the DFT code divides it among the atoms, and another division would give other shares.", "zero_of_the_shifts": "The blank only adds HfO₂ to HfO₂, which should shift nothing, yet its vacuum step lies 0.41 ± 0.05 V from that of the stack with no layer, for an unknown cause. So the zero of these shifts is unsure by about that much, and those from the blank were mostly more negative than the measured ones.", "r2SCAN": {"vacuum_step_hafnia_less_silica_eV": -0.708, "slab_gap_eV": 1.381, "highest_filled_state_shares": {"O": 0.95, "Si": 0.0, "Hf": 0.05, "P": 0.0, "V": 0.0}, "lowest_empty_state_shares": {"O": 0.25, "Si": 0.01, "Hf": 0.0, "P": 0.01, "V": 0.73}, "threshold_shift_V": -1.268, "largest_force_left_eV_per_angstrom": 0.281, "dopants": {"P": {"effective_coordination_number": 3.9, "oxygen_bond_angstrom": 1.532, "share_of_its_oxygens_on_Si": 0.0, "share_of_its_oxygens_on_Hf": 0.5}, "V": {"effective_coordination_number": 3.61, "oxygen_bond_angstrom": 1.707, "share_of_its_oxygens_on_Si": 0.09, "share_of_its_oxygens_on_Hf": 0.39}}, "Si_O_Si_bridges": 47, "oxygens_on_one_Si": 2, "O_O_bonds": 0}, "structure_from_the_learned_potentials": {"cell_angstrom": [10.5, 10.5, 32.0], "elements": "O O Si O Si O O O O O Si Si O O O O O O O Si O O Si O O O O O Si O O O O Si O Si O Si O O Si O O O Si O O O Si O Si Si Si Si Si O O O O O O O O O Si Si Si Si O Si O Si Hf O O O Hf Hf O O O O O O Hf Hf O O O O O O O O O O O O O O O Hf Hf O O Hf Hf O O Hf Hf O O O Hf O O Hf Hf Hf O Hf O O O O O Hf O O Hf Hf O Hf O O O O Hf Hf O O Hf Hf O O O O O P O P O V O O P O O O O P O V O O O O O O O O V V O O V P O P O O O V O O", "tags": "000100110111100000111011001101010000010101100100101111111100111110000000112212212121222121111221222222112111122221221122112121122211211112121112111111111111111111111111111111111111111111", "positions_angstrom": [[3.497, 2.172, 6.252], [4.709, 10.22, 8.58], [0.591, 2.062, 8.614], [7.464, 2.574, 9.241], [2.102, 1.363, 6.263], [1.678, 7.81, 5.155], [0.636, 2.141, 10.228], [4.859, 4.976, 12.888], [9.574, 1.588, 8.271], [7.269, 0.982, 12.744], [7.016, 4.028, 9.689], [9.511, 5.208, 11.329], [3.249, 3.682, 11.297], [1.025, 2.388, 5.597], [9.637, 4.157, 6.346], [4.038, 8.484, 5.807], [7.383, 0.137, 8.222], [5.687, 0.768, 6.412], [4.191, 7.575, 13.141], [4.51, 4.66, 11.314], [10.346, 5.994, 10.17], [10.448, 8.305, 8.888], [4.616, 1.012, 9.55], [8.201, 4.664, 10.554], [1.365, 6.654, 7.535], [8.922, 6.267, 7.966], [8.3, 7.692, 10.191], [2.34, 7.822, 9.807], [2.509, 8.99, 5.913], [8.591, 0.46, 10.462], [2.26, 10.498, 5.387], [3.28, 1.198, 10.447], [4.19, 7.248, 8.183], [8.236, 1.189, 9.09], [9.948, 6.637, 5.62], [6.011, 10.142, 7.554], [7.526, 5.428, 5.926], [3.89, 7.371, 9.764], [5.747, 3.474, 6.327], [5.266, 9.856, 12.786], [4.978, 2.168, 6.867], [9.004, 6.411, 12.335], [10.313, 3.947, 11.989], [4.911, 2.234, 8.51], [9.001, 5.64, 6.474], [4.77, 8.395, 10.657], [5.216, 6.1, 6.287], [1.629, 1.094, 7.811], [0.346, 2.394, 11.809], [0.963, 3.523, 7.974], [5.263, 8.374, 12.198], [9.48, 7.056, 9.262], [5.731, 0.81, 12.265], [3.197, 2.144, 11.791], [8.243, 7.774, 11.828], [4.113, 5.946, 10.466], [5.778, 3.911, 10.709], [1.772, 2.056, 12.537], [6.573, 4.87, 8.38], [2.074, 9.091, 7.465], [4.73, 0.142, 16.451], [5.804, 0.863, 10.643], [9.834, 1.33, 12.493], [7.271, 1.522, 17.267], [8.627, 0.342, 12.065], [6.244, 4.941, 6.773], [4.938, 7.596, 6.815], [1.471, 7.997, 8.461], [6.199, 8.6, 7.087], [1.042, 6.544, 5.936], [1.518, 5.007, 5.652], [0.704, 3.779, 6.372], [5.412, 6.824, 17.464], [4.555, 4.768, 23.161], [6.348, 6.495, 25.03], [9.848, 3.972, 24.84], [6.452, 4.12, 22.659], [8.098, 5.38, 25.322], [8.094, 9.259, 26.776], [7.927, 0.003, 23.087], [6.348, 3.971, 24.838], [9.37, 8.197, 20.764], [2.848, 6.494, 25.032], [2.676, 3.094, 17.355], [4.597, 5.381, 25.322], [1.096, 0.132, 25.308], [8.101, 6.82, 26.842], [1.071, 3.04, 22.162], [9.847, 1.252, 25.022], [6.523, 5.408, 21.263], [9.751, 5.359, 21.194], [5.447, 2.728, 15.787], [4.585, 7.505, 23.215], [4.595, 9.26, 26.78], [4.598, 6.819, 26.845], [8.478, 2.861, 22.519], [6.345, 9.223, 24.827], [4.596, 4.006, 26.791], [9.848, 6.498, 25.02], [4.595, 1.564, 26.837], [9.848, 9.226, 24.825], [6.348, 7.97, 26.413], [9.702, 9.599, 19.347], [4.725, 10.324, 23.177], [2.848, 9.221, 24.826], [10.035, 4.149, 22.663], [7.978, 1.294, 21.525], [5.392, 10.495, 20.053], [9.617, 0.288, 21.128], [1.096, 5.38, 25.321], [9.848, 7.968, 26.407], [1.098, 4.006, 26.793], [1.097, 1.564, 26.839], [8.982, 8.226, 17.971], [2.848, 7.969, 26.413], [2.847, 1.247, 25.021], [9.672, 0.943, 18.219], [8.185, 6.523, 21.36], [9.848, 2.714, 26.42], [6.347, 2.713, 26.418], [4.714, 4.919, 17.516], [9.761, 9.207, 22.584], [8.096, 4.006, 26.795], [8.118, 5.259, 23.243], [2.846, 3.97, 24.837], [8.012, 7.93, 22.894], [1.422, 5.386, 23.216], [4.596, 0.131, 25.306], [1.093, 6.819, 26.842], [6.347, 1.247, 25.024], [4.557, 1.841, 20.493], [2.832, 0.329, 22.605], [8.097, 1.564, 26.841], [2.58, 7.191, 22.914], [0.986, 0.103, 23.224], [7.692, 10.163, 19.603], [2.402, 5.309, 18.779], [1.096, 9.259, 26.779], [2.808, 3.987, 22.288], [8.097, 0.134, 25.307], [0.847, 8.002, 22.853], [0.788, 9.467, 17.934], [6.048, 8.694, 22.898], [2.847, 2.713, 26.416], [7.341, 6.684, 16.86], [2.906, 0.63, 20.569], [3.545, 3.578, 20.252], [4.917, 2.376, 18.487], [0.582, 4.579, 16.206], [8.402, 6.842, 17.948], [6.138, 2.352, 21.574], [9.906, 4.39, 17.185], [5.32, 6.252, 15.32], [1.178, 6.141, 15.446], [1.373, 7.585, 16.439], [2.862, 6.005, 21.173], [2.981, 6.414, 19.671], [10.473, 9.522, 15.457], [6.082, 8.646, 18.385], [6.693, 7.645, 12.307], [8.69, 3.654, 16.646], [3.72, 9.597, 16.927], [3.101, 8.869, 21.548], [3.593, 3.904, 18.345], [6.394, 8.402, 20.856], [3.652, 2.154, 22.413], [8.084, 2.455, 19.651], [10.237, 3.572, 18.42], [8.77, 9.233, 12.362], [0.188, 6.544, 14.324], [7.816, 6.357, 19.242], [0.964, 9.606, 20.459], [5.608, 1.705, 16.961], [4.294, 6.11, 14.072], [3.435, 9.772, 18.402], [2.407, 9.829, 16.097], [2.491, 9.388, 20.008], [0.956, 9.151, 16.458], [4.521, 1.819, 12.704], [6.37, 9.382, 19.673], [2.11, 7.641, 19.443], [4.415, 6.763, 19.3], [9.63, 5.917, 17.515], [8.737, 2.28, 18.154], [4.181, 8.187, 16.584], [2.714, 5.709, 14.667]]}, "structure_after_r2SCAN": {"cell_angstrom": [10.5, 10.5, 32.0], "elements": "O O Si O Si O O O O O Si Si O O O O O O O Si O O Si O O O O O Si O O O O Si O Si O Si O O Si O O O Si O O O Si O Si Si Si Si Si O O O O O O O O O Si Si Si Si O Si O Si Hf O O O Hf Hf O O O O O O Hf Hf O O O O O O O O O O O O O O O Hf Hf O O Hf Hf O O Hf Hf O O O Hf O O Hf Hf Hf O Hf O O O O O Hf O O Hf Hf O Hf O O O O Hf Hf O O Hf Hf O O O O O P O P O V O O P O O O O P O V O O O O O O O O V V O O V P O P O O O V O O", "tags": "000100110111100000111011001101010000010101100100101111111100111110000000112212212121222121111221222222112111122221221122112121122211211112121112111111111111111111111111111111111111111111", "positions_angstrom": [[3.497, 2.172, 6.252], [4.709, 10.22, 8.58], [0.591, 2.062, 8.614], [7.486, 2.58, 9.242], [2.102, 1.363, 6.263], [1.678, 7.81, 5.155], [0.638, 2.142, 10.226], [5.168, 5.046, 12.826], [9.574, 1.588, 8.271], [7.268, 0.964, 12.738], [7.007, 4.022, 9.685], [9.482, 5.21, 11.347], [3.275, 3.767, 11.479], [1.025, 2.388, 5.597], [9.637, 4.157, 6.346], [4.038, 8.484, 5.807], [7.383, 0.137, 8.222], [5.687, 0.768, 6.412], [4.227, 7.524, 13.195], [4.579, 4.679, 11.335], [10.315, 5.978, 10.174], [10.448, 8.305, 8.888], [4.619, 1.021, 9.556], [8.138, 4.693, 10.597], [1.365, 6.654, 7.535], [8.922, 6.267, 7.966], [8.298, 7.692, 10.196], [2.338, 7.802, 9.805], [2.509, 8.99, 5.913], [8.586, 0.458, 10.46], [2.26, 10.498, 5.387], [3.296, 1.297, 10.452], [4.19, 7.248, 8.183], [8.236, 1.189, 9.09], [9.948, 6.637, 5.62], [6.011, 10.142, 7.554], [7.526, 5.428, 5.926], [3.891, 7.365, 9.768], [5.747, 3.474, 6.327], [5.239, 9.854, 12.804], [4.978, 2.168, 6.867], [9.001, 6.424, 12.356], [10.276, 3.93, 11.973], [4.911, 2.234, 8.51], [9.001, 5.64, 6.474], [4.734, 8.399, 10.684], [5.216, 6.1, 6.287], [1.629, 1.094, 7.811], [0.344, 2.391, 11.808], [0.963, 3.523, 7.974], [5.244, 8.371, 12.22], [9.475, 7.057, 9.264], [5.726, 0.799, 12.279], [3.211, 2.19, 11.834], [8.242, 7.78, 11.833], [4.158, 5.946, 10.467], [5.728, 3.831, 10.638], [1.768, 2.069, 12.539], [6.573, 4.87, 8.38], [2.074, 9.091, 7.465], [4.834, -0.034, 16.511], [5.793, 0.833, 10.654], [9.839, 1.32, 12.491], [7.47, 1.226, 17.477], [8.628, 0.338, 12.062], [6.244, 4.941, 6.773], [4.938, 7.596, 6.815], [1.471, 7.997, 8.461], [6.199, 8.6, 7.087], [1.042, 6.544, 5.936], [1.518, 5.007, 5.652], [0.704, 3.779, 6.372], [5.552, 6.574, 17.519], [5.038, 4.476, 23.332], [6.786, 6.147, 25.199], [10.286, 3.624, 25.009], [6.911, 3.765, 22.818], [8.536, 5.031, 25.491], [8.531, 8.911, 26.945], [8.368, -0.31, 23.235], [6.786, 3.622, 25.007], [9.831, 7.817, 20.838], [3.285, 6.146, 25.2], [2.74, 2.906, 17.645], [5.035, 5.032, 25.491], [1.534, -0.216, 25.477], [8.539, 6.472, 27.011], [1.629, 2.64, 22.47], [10.285, 0.903, 25.191], [7.008, 5.071, 21.453], [10.313, 4.917, 21.391], [5.762, 2.468, 15.889], [4.998, 7.23, 23.381], [5.033, 8.912, 26.949], [5.035, 6.471, 27.014], [8.962, 2.476, 22.646], [6.782, 8.875, 24.995], [5.034, 3.658, 26.96], [10.286, 6.149, 25.189], [5.033, 1.216, 27.006], [10.286, 8.878, 24.993], [6.786, 7.621, 26.581], [9.97, 9.168, 19.37], [5.124, 10.056, 23.36], [3.285, 8.872, 24.995], [10.538, 3.713, 22.873], [8.416, 0.942, 21.643], [5.664, 10.46, 19.659], [10.007, -0.128, 21.19], [1.534, 5.032, 25.49], [10.286, 7.619, 26.576], [1.536, 3.658, 26.962], [1.535, 1.215, 27.008], [9.054, 7.822, 18.079], [3.285, 7.621, 26.582], [3.284, 0.898, 25.189], [9.943, 0.542, 18.205], [8.751, 6.073, 21.531], [10.285, 2.365, 26.589], [6.785, 2.364, 26.587], [4.623, 4.784, 17.302], [10.148, 8.886, 22.708], [8.534, 3.658, 26.963], [8.6, 4.883, 23.405], [3.283, 3.622, 25.006], [8.383, 7.607, 22.905], [1.876, 5.094, 23.39], [5.033, -0.218, 25.475], [1.53, 6.47, 27.011], [6.785, 0.899, 25.193], [4.956, 1.717, 20.568], [3.257, 0.204, 22.83], [8.535, 1.216, 27.009], [2.971, 7.016, 23.15], [1.416, -0.223, 23.384], [7.991, 9.818, 19.753], [2.678, 5.189, 19.076], [1.534, 8.91, 26.948], [3.29, 3.772, 22.472], [8.535, -0.215, 25.476], [1.163, 7.663, 22.99], [0.865, 8.853, 17.788], [6.448, 8.407, 23.042], [3.285, 2.364, 26.585], [7.464, 6.102, 17.182], [3.33, 0.488, 20.769], [3.908, 3.417, 20.404], [5.159, 2.357, 18.516], [0.685, 4.256, 15.987], [8.648, 6.379, 18.115], [6.618, 2.036, 21.602], [10.112, 4.045, 17.085], [5.638, 6.326, 15.28], [1.454, 5.735, 15.223], [1.58, 7.193, 16.163], [3.341, 5.869, 21.411], [3.535, 6.162, 19.907], [10.657, 9.144, 15.286], [6.334, 8.305, 18.502], [6.689, 7.668, 12.293], [8.863, 3.303, 16.651], [3.8, 9.452, 17.007], [3.323, 8.759, 21.846], [3.772, 3.779, 18.438], [6.328, 8.47, 20.998], [4.22, 1.976, 22.541], [8.593, 2.135, 19.757], [10.572, 3.224, 18.276], [8.782, 9.235, 12.358], [0.679, 6.082, 13.917], [8.386, 5.833, 19.474], [1.381, 9.404, 20.186], [5.823, 1.474, 17.1], [4.559, 6.065, 14.092], [3.395, 9.834, 18.412], [2.533, 9.535, 16.063], [2.967, 9.304, 20.192], [1.111, 8.75, 16.31], [4.534, 1.82, 12.726], [6.569, 9.223, 19.686], [3.051, 7.566, 19.562], [5.001, 6.096, 19.471], [9.864, 5.568, 17.451], [9.063, 1.923, 18.2], [4.275, 8.012, 16.853], [3.119, 5.346, 14.725]]}, "run_times": ["melt and quench of 2 cells with the learned potential PET-MAD, 64 runs (186 atoms): 2,482 to 6,458 s each on 4 vCPUs (AMD EPYC, Intel Xeon).", "r²SCAN relaxation, 127 runs (186 atoms): 178 to 1,046 s each on 16 vCPUs (AMD EPYC, Intel Xeon).", "HSE06 single point, 4 runs (186 atoms): 775 to 1,343 s each on 16 vCPUs (AMD EPYC, Intel Xeon)."]}